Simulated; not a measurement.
{"material": "Ba₀.₅Pb₀.₅TiO₃/BaGeO₃ on K₀.₅Na₀.₅Nb₀.₅Sb₀.₅O₃(001)", "family": "junctions of perovskite oxides", "design": {"substrate": "K0.5Na0.5Nb0.5Sb0.5O3", "face": "001", "first": "Ba0.5Pb0.5TiO3", "second": "BaGeO3"}, "method": "PAW at 520 eV. Each layer is relaxed in r²SCAN as a strained bulk crystal. Its band edges are those of a dielectric-dependent hybrid, which is PBE0 with its share of exact exchange set once to the inverse of the layer's electronic permittivity in r²SCAN. r²SCAN adds the shifts from a finer k-mesh and from spin–orbit coupling. The potentials at the atoms of an r²SCAN superlattice line up the two layers, whose middles are held while the interfaces relax, and the barriers are the mean of its two interfaces'.", "check_against_measurements": {"summary": "The barrier for holes was compared with five measured junctions (Schafranek et al., 2011; Treske et al., 2015; Baniecki et al., 2017; Kim et al., 2019; Hoffmann et al., 2026), which are too few for a verdict. Two of the five are photoemission values that their authors think 0.3 and 0.4 eV too small, and two more junctions were left out since laboratories disagree. Its mean error was 0.58 eV in a value, more than the measured values' mean size of 0.34 eV, and 0.43 eV in a change between two junctions, which beats predicting no change (0.73 eV) only through one of the five. Two barriers calculated as 1.1 eV were measured as 0.16 and 0.30 eV, and one calculated as −0.54 eV as 0.15 eV. HSE06, which hadn't been chosen beforehand, did better on the same five, with 0.37 eV in a value and 0.16 eV in a change. The barrier for electrons did worse than predicting no change, with a mean error of 1.2 eV on six junctions, whose values were derived from valence offsets and gaps, or from tunnelling fits that their authors call underestimates (Kim et al., 2017 and 2019; Cho et al., 2021). Alloys and the gaps are unchecked.", "properties": {"barrier for holes": {"bar": "missed, with too few cases, an error in a change of 0.43 eV, against a bar of 0.35 and 0.73 for predicting no change, and an error in a value of 0.58 eV, against a bar of 0.17", "least_change_taken_as_resolved": "0.75 eV"}}, "failed": {"barrier for electrons": "an error in a change of 0.83 eV, against a bar of 0.13 and 0.27 for predicting no change"}}, "no_result": "A layer has next to no gap in r²SCAN, so it has no permittivity to set the hybrid by.", "run_times": ["r²SCAN relaxation of a strained layer in the DFT code, 4 runs (20 atoms): 18 to 48 s each on 16 vCPUs (AMD EPYC, Intel Xeon).", "r²SCAN bands and permittivity of a strained layer in the DFT code (20 atoms): 125 s on 16 vCPUs (Intel Xeon).", "r²SCAN bands and permittivity of a strained layer in the DFT code, with no result: 7 s on 16 vCPUs (AMD EPYC).", "r²SCAN relaxation of the superlattice (120 atoms): 239 s on 16 vCPUs (Intel Xeon)."]}